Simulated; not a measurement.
{"title": "Dissociative adsorption, on bare Cu(100): SiH₂Cl₂ dissociates at its bond to Cl", "sort": "dissociative adsorption", "process": "Steps of this sort occur in chemical vapour and atomic layer deposition. These molecules and this surface are one of many combinations that were calculated for comparison, and need not be a working process.", "equation": "SiH₂Cl₂ → SiH₂Cl* + Cl*", "notation": "A star marks what is bound to the surface.", "surface": "bare Cu(100)", "molecules": ["SiH₂Cl₂, dichlorosilane (DCS)"], "series": [{"series": "on several surfaces: SiH₂Cl₂ dissociates at its bond to Cl", "what_changes": "the surface", "here": "bare Cu(100)"}], "method": {"slab": "The slab was cut from the bulk crystal, with 4 atomic layers. The lowest 2 are held at the bulk's places. The cell has r²SCAN+rVV10's own lattice constants. For this record DFT relaxed all but the 32 held atoms of the slab's 64 (Cu₆₄), in a periodic cell of 10.07 by 10.07 Å at 90° (1.01 nm²) that is 22.5 Å high.", "dft": "Plane-wave PAW DFT in our DFT code, with a cutoff of 510 eV (around which the plane waves fade out), a 4×4 mesh of k-points shifted from Γ by 0.5 and 0.5 of a step, Gaussian smearing of 0.2 eV and a dipole correction. Each gas is one molecule in a box, at the same cutoff. Structures were converged on r²SCAN+rVV10's own forces, to 0.03 eV/Å unless a doubt says otherwise, by our optimiser, in which a learned potential only chooses the next point. Each energy is then a single point with a search for lower electronic states, magnetic ones included. The values in rev-vdW-DF2 and RPBE are such single points on r²SCAN+rVV10's structures, and not those methods' own minima or saddles. RPBE has no dispersion term, so can put a state that dispersion binds, as it does a large adsorbed molecule, far too high.", "search": "Paths were searched with the potential PET-MAD (PET-MAD-S 1.6, learned from r²SCAN without spin), with D3(BJ) added. From 8 choices of reacting atoms it relaxed 224 poses with the bonds half made, tried to climb from 39 of them to saddles, and drove the bonds from 20 other starts, and found 15 paths, repeats included. The choices were of these sorts: over one Cu atom; with the molecule's Si brought to a Cu atom bonded to eight Cu, and its Cl to a Cu atom bonded to eight Cu; with only the ligand brought to a Cu atom bonded to eight Cu. A second learned potential made 167 further searches for saddles and relaxed 200 poses of the adsorbed gas. 6 of the lowest paths were then tried in DFT. The record gives one that runs downhill from the gas if there is one, and otherwise the lowest, preferring those without side reactions. Each saddle has a negative curvature in DFT, and was followed down on both sides. A lower path, or another reaction altogether, may exist. Any barrier between the gas and the path's start wasn't searched for in DFT.", "zero_point_terms": "They are harmonic, from the vibrations of 7 atoms at and around the reacting bonds, with all the others held. Each is for r²SCAN+rVV10's own states, and needn't suit a method whose value is between others.", "warnings": "The optimiser's points go through the program's interface for dynamics, which can warn of a trajectory's energy whenever the search jumps to an unrelated structure. A real change of electronic state at a given structure shows against its single point, and is then listed as a doubt."}, "known_errors": ["This sort of step missed our check against measurements. Against 10 barriers from the gas to the dissociation of H₂, CH₄ and NH₃ on elemental metals, derived from experiments, r²SCAN+rVV10 was off by 0.34 eV on average (55% of their mean size), and too low in 9. Of 24 differences over 0.3 eV between those cases, r²SCAN+rVV10 had the right sign in 24, and was off by 0.26 eV (35%) on average. Most of the references are for a rigid face, where ours relaxes. That of H₂ on Ru is on the way in from the gas, where ours is a later saddle. No precursor was checked.", "In 97 random steps of this kind, searched with one potential, a second search with twice the tries found a path more than 0.1 eV lower, or one with no barrier, in 16, where barriers averaged 0.9 eV. Three slower ones hadn't ended, and neither search can find a mechanism that wasn't among its routes.", "On our structures, mostly of non-metals, VASP's single points repeated 133 of r²SCAN+rVV10's barriers to 0.008 eV on average (1% of their mean size), and 159 reaction energies to 0.012 eV (1%). A finer k-mesh moved such values by under 0.01 eV on average (under 1%), and by 0.17 eV at most.", "Energies are electronic ones, extrapolated to no smearing, with no zero-point, thermal or entropy terms and no spin–orbit coupling. They hold for this slab and coverage, and the slab's size wasn't varied for this case."], "reacting_bonds": {"site_and_mechanism": "with the molecule's Si brought to a Cu atom bonded to eight Cu, and its Cl to a Cu atom bonded to eight Cu", "bonds_to_break": ["Si65–Cl69"], "pairs_that_the_search_drew_together": ["Si65–Cu64", "Cl69–Cu49"]}, "outcome": "One saddle was found on the path.", "values": [{"quantity": "barrier", "definition": "The energy of the saddle less that of the path's start.", "eV": {"r²SCAN+rVV10": 0.21, "rev-vdW-DF2": 0.22, "RPBE": 0.26}, "agreement": "The slab's 2 methods with dispersion span 0.01 eV, or 5% of r²SCAN+rVV10's value.", "zero_point_term_to_add_eV": {"r²SCAN+rVV10": -0.01}}, {"quantity": "saddle's energy from the gas", "definition": "The energy of the saddle less that of the reactants apart. It's negative where the saddle lies below the gas's level.", "eV": {"r²SCAN+rVV10": -0.81, "rev-vdW-DF2": -0.33, "RPBE": 0.64}, "agreement": "The slab's 2 methods with dispersion agree on the sign, and span 0.48 eV, or 59% of r²SCAN+rVV10's value. RPBE, without dispersion, has the opposite sign to r²SCAN+rVV10.", "zero_point_term_to_add_eV": {"r²SCAN+rVV10": -0.07}}, {"quantity": "reverse barrier", "definition": "The energy of the saddle less that of the path's end.", "eV": {"r²SCAN+rVV10": 0.86, "rev-vdW-DF2": 0.74, "RPBE": 0.72}, "agreement": "The slab's 2 methods with dispersion span 0.12 eV, or 14% of r²SCAN+rVV10's value.", "zero_point_term_to_add_eV": {"r²SCAN+rVV10": 0.0}}, {"quantity": "largest rise", "definition": "Each method's own largest rise from one state to a later one, between the reactants and the products, among the states that it calculated. In r²SCAN+rVV10 it's from the path's start to the saddle.", "eV": {"r²SCAN+rVV10": 0.21, "rev-vdW-DF2": 0.22, "RPBE": 0.64}, "agreement": "The slab's 2 methods with dispersion span 0.01 eV, or 5% of r²SCAN+rVV10's value.", "zero_point_term_to_add_eV": {"r²SCAN+rVV10": -0.01}}, {"quantity": "adsorption energy", "definition": "The energy of the path's start less that of the reactants apart. It's negative where the gas binds, before it reacts. Only places near the reacting sites were searched.", "eV": {"r²SCAN+rVV10": -1.02, "rev-vdW-DF2": -0.55, "RPBE": 0.38}, "agreement": "The slab's 2 methods with dispersion agree on the sign, and span 0.47 eV, or 46% of r²SCAN+rVV10's value. RPBE, without dispersion, has the opposite sign to r²SCAN+rVV10.", "zero_point_term_to_add_eV": {"r²SCAN+rVV10": -0.06}}, {"quantity": "reaction energy", "definition": "The energy of the path's end less that of the reactants apart. It's negative where the step releases energy. The product is the minimum in which this path ends, and may not be the lowest.", "eV": {"r²SCAN+rVV10": -1.67, "rev-vdW-DF2": -1.07, "RPBE": -0.09}, "agreement": "The slab's 2 methods with dispersion agree on the sign, and span 0.60 eV, or 36% of r²SCAN+rVV10's value. RPBE, without dispersion, has the same sign as r²SCAN+rVV10.", "zero_point_term_to_add_eV": {"r²SCAN+rVV10": -0.08}}, {"quantity": "reaction energy to the lowest product found", "definition": "The same equation's energy, to the lowest product of a separate search over sites and conformers, which a learned potential proposed and DFT relaxed. No path to that product was calculated. This case's series take this value. Its route or site, before it relaxed: with the molecule's Si brought to a Cu atom bonded to eight Cu, and its Cl to a Cu atom bonded to eight Cu. In it Si65 is bonded to H67, H66, Cl68, Cu63, Cu64, Cu59 and Cu60; Cl69 is bonded to Cu51, Cu52, Cu55 and Cu56.", "eV": {"r²SCAN+rVV10": -1.9, "rev-vdW-DF2": -1.28, "RPBE": -0.26}, "agreement": "The slab's 2 methods with dispersion agree on the sign, and span 0.62 eV, or 33% of r²SCAN+rVV10's value. RPBE, without dispersion, has the same sign as r²SCAN+rVV10."}], "rate_constants": {"about": "log₁₀ of rates in s⁻¹ over one saddle at one site, by harmonic transition-state theory. Each takes its method's energies, and r²SCAN+rVV10's quantum vibrations of the atoms that the zero-point terms cover, with those under 50 cm⁻¹ raised to that. The spread is that of the methods with dispersion. It isn't the whole error, since tunnelling, other paths, anharmonic motion and the other atoms' entropy are left out. None is given where a barrier is too low for the theory, or from a molecule that the method binds by under 3kT. They haven't been checked against measurements, and aren't rates of growth or etching.", "tables": [{"of": "From the gas over the saddle. It's for a free site and an ideal gas at 1 Torr, and holds while adsorbed molecules mostly desorb again. None is given where they would mostly fill the site.", "rates": [{"celsius": 300, "log10_per_second": {"r²SCAN+rVV10": null, "rev-vdW-DF2": 4.2, "RPBE": -4.4}}, {"celsius": 400, "log10_per_second": {"r²SCAN+rVV10": null, "rev-vdW-DF2": 3.7, "RPBE": -3.5}}]}, {"of": "From the path's start over the saddle. The molecule can desorb instead, so this doesn't rank gases by how readily they react.", "rates": [{"celsius": 100, "log10_per_second": {"r²SCAN+rVV10": 10.0, "rev-vdW-DF2": 9.8, "RPBE": null}, "spread_in_decades": 0.2}, {"celsius": 200, "log10_per_second": {"r²SCAN+rVV10": 10.6, "rev-vdW-DF2": 10.5, "RPBE": null}, "spread_in_decades": 0.1}, {"celsius": 300, "log10_per_second": {"r²SCAN+rVV10": 11.0, "rev-vdW-DF2": 10.9, "RPBE": null}, "spread_in_decades": 0.1}, {"celsius": 400, "log10_per_second": {"r²SCAN+rVV10": 11.2, "rev-vdW-DF2": 11.2, "RPBE": null}, "spread_in_decades": 0.0}]}, {"of": "Backwards from the path's end over the saddle.", "rates": [{"celsius": 100, "log10_per_second": {"r²SCAN+rVV10": 0.6, "rev-vdW-DF2": 2.2, "RPBE": 2.5}, "spread_in_decades": 1.6}, {"celsius": 200, "log10_per_second": {"r²SCAN+rVV10": 3.1, "rev-vdW-DF2": 4.4, "RPBE": 4.6}, "spread_in_decades": 1.3}, {"celsius": 300, "log10_per_second": {"r²SCAN+rVV10": 4.7, "rev-vdW-DF2": 5.7, "RPBE": 5.9}, "spread_in_decades": 1.0}, {"celsius": 400, "log10_per_second": {"r²SCAN+rVV10": 5.8, "rev-vdW-DF2": 6.7, "RPBE": 6.8}, "spread_in_decades": 0.9}]}]}, "states": {"about": "All of these are r²SCAN+rVV10's, unless a key names another method. An atom's number is its place in the cell, and a bonded neighbour is any atom within about 1.3 times the sum of the covalent radii, which at a saddle can be a mere contact. Energies count from the surface before the step, with any arriving gas far away. An imaginary wavenumber is from DFT's curvature along a direction that the optimiser's model gave, so its size is a lower limit. Stiff vibrations are the harmonic ones above 1300 cm⁻¹, of the atoms around the reacting bonds alone. Where a molecule has no bound empty level, its LUMO is a state of its box. A d band's centre is taken from 10 eV below the Fermi level to 5 eV above. The dipole is the whole cell's, and is positive where its positive end is on top.", "in_order": [{"state": "the surface before the step", "is": "a minimum", "bonded_neighbours_Å": {"Cu49": "8 Cu at 2.49 to 2.52", "Cu64": "8 Cu at 2.49 to 2.52"}, "bader_charges_e": {"Cu49": -0.02, "Cu64": -0.02}, "work_function_eV": 4.66, "d_band_centres_from_the_fermi_level_eV": {"Cu49": -2.52, "Cu64": -2.52}, "dipole_e_Å": 0.01}, {"state": "the arriving gas", "is": "a molecule of SiH₂Cl₂", "lengths_Å": {"Si65–Cl69": 2.04}, "stiff_vibrations_per_cm": [2266, 2280], "bonded_neighbours_Å": {"Si65": "H67 1.47, H66 1.47, Cl68 2.04, Cl69 2.04", "Cl69": "Si65 2.04"}, "bader_charges_e": {"Si65": 2.91, "Cl69": -0.78}, "homo_lumo_gap_eV": {"r²SCAN+rVV10": 7.38}}, {"state": "the path's start", "is": "a minimum", "energy_eV": -1.02, "lengths_Å": {"Si65–Cl69": 2.17, "Si65–Cu64": 2.49, "Cl69–Cu49": 2.46}, "stiff_vibrations_per_cm": [1505, 1508], "bonded_neighbours_Å": {"Cu49": "8 Cu at 2.46 to 2.62, Cl69 2.46", "Cu64": "8 Cu at 2.45 to 2.53, Si65 2.49", "Si65": "H67 1.71, H66 1.71, Cl68 2.07, Cl69 2.17, Cu61 2.37, Cu52 2.37, Cu64 2.49", "Cl69": "Si65 2.17, Cu49 2.46"}, "bader_charges_e": {"Cu49": 0.11, "Cu64": -0.03, "Si65": 2.08, "Cl69": -0.71, "sum over the atoms from the gas": -0.4}, "work_function_eV": 4.95, "dipole_e_Å": -0.19, "other_bonds_since_the_reactants": "Cu52–Si65, Cu52–H67, Cu61–Si65 and Cu61–H66 formed"}, {"state": "the saddle", "is": "a saddle", "energy_eV": -0.81, "lengths_Å": {"Si65–Cl69": 2.66, "Si65–Cu64": 2.38, "Cl69–Cu49": 2.27}, "imaginary_wavenumber_per_cm": 167, "stiff_vibrations_per_cm": [1420, 1464], "bonded_neighbours_Å": {"Cu49": "Cl69 2.27, 8 Cu at 2.46 to 2.64", "Cu64": "Si65 2.38, 8 Cu at 2.46 to 2.55", "Si65": "H66 1.66, H67 1.67, Cl68 2.06, Cl69 2.66, Cu52 2.35, Cu64 2.38, Cu61 2.38", "Cl69": "Cu49 2.27, Si65 2.66"}, "bader_charges_e": {"Cu49": 0.13, "Cu64": -0.09, "Si65": 1.88, "Cl69": -0.59, "sum over the atoms from the gas": -0.53}, "work_function_eV": 5.08, "dipole_e_Å": -0.26, "other_bonds_since_the_reactants": "Cu52–Si65, Cu52–H67, Cu61–Si65 and Cu61–H66 formed"}, {"state": "the path's end", "is": "a minimum", "energy_eV": -1.67, "lengths_Å": {"Si65–Cl69": 4.2, "Si65–Cu64": 2.23, "Cl69–Cu49": 2.49}, "stiff_vibrations_per_cm": [1571, 1580], "bonded_neighbours_Å": {"Cu49": "8 Cu at 2.49 to 2.59, Cl69 2.49, Si65 2.86", "Cu64": "Si65 2.23, 8 Cu at 2.42 to 2.60", "Si65": "H67 1.60, H66 1.60, Cl68 2.06, Cu64 2.23, Cu52 2.43, Cu61 2.43, Cu49 2.86", "Cl69": "Cu54 2.38, Cu53 2.45, Cu49 2.49, Cu50 2.51"}, "bader_charges_e": {"Cu49": 0.18, "Cu64": -0.11, "Si65": 1.85, "Cl69": -0.57, "sum over the atoms from the gas": -0.73}, "work_function_eV": 4.9, "dipole_e_Å": -0.15, "other_bonds_since_the_reactants": "Cu49–Si65, Cu50–Cl69, Cu52–Si65, Cu52–H67, Cu53–Cl69, Cu54–Cl69, Cu61–Si65 and Cu61–H66 formed"}]}, "structures": {"about": "Positions in Å of the reacting groups and the atoms that hold them, with the vacuum along +z. The slab is periodic in its plane, so two bonded atoms may be printed a cell apart. The minima and saddles are r²SCAN+rVV10's.", "the path's start": "Cu49 5.13 5.13 11.39; Cu50 5.04 7.61 11.29; Cu52 4.98 2.52 11.43; Cu53 7.61 5.04 11.29; Cu54 7.55 7.56 11.29; Cu61 2.52 4.98 11.43; Cu64 2.46 2.46 11.31; Si65 3.72 3.72 13.04; H66 2.57 4.98 13.03; H67 4.98 2.57 13.03; Cl68 2.79 2.79 14.64; Cl69 5.14 5.14 13.85", "the saddle": "Cu49 5.08 5.10 11.31; Cu50 5.04 7.60 11.30; Cu52 5.01 2.47 11.41; Cu53 7.58 5.04 11.36; Cu54 7.57 7.58 11.29; Cu61 2.49 5.01 11.45; Cu64 2.47 2.47 11.32; Si65 3.71 3.66 12.96; H66 2.93 5.11 13.03; H67 5.09 2.71 13.02; Cl68 3.09 3.07 14.84; Cl69 5.70 5.34 13.48", "the path's end": "Cu49 5.07 5.08 11.37; Cu50 5.02 7.61 11.35; Cu52 5.02 2.50 11.43; Cu53 7.62 5.01 11.36; Cu54 7.61 7.61 11.36; Cu61 2.51 5.01 11.43; Cu64 2.42 2.42 11.31; Si65 3.44 3.42 13.02; H66 3.39 5.02 12.95; H67 5.03 3.30 12.98; Cl68 3.02 3.05 15.01; Cl69 6.43 6.37 13.02"}, "run_times": ["search for the step's paths with the learned potential PET-MAD and D3(BJ) (69 atoms): 2,997 s on 16 vCPUs (AMD EPYC).", "first guesses at the step's saddles with the learned potential PET-MAD and D3(BJ) (69 atoms): 203 s on 16 vCPUs (Intel Xeon).", "searches for saddles and their ends with a learned potential, and not DFT, 3 runs (69 atoms): 23 to 218 s each on one shared H100.", "turning groups about their bonds, with no energies: 2 s on 4 vCPUs (Intel Xeon).", "relaxations with a learned potential, and not DFT, 2 runs (69 atoms): 17 to 49 s each on one shared H100.", "checks of the proposed structures with the learned potential PET-MAD and D3(BJ), 2 runs (69 atoms): 19 to 48 s each on 8 vCPUs (AMD EPYC, Intel Xeon).", "r²SCAN+rVV10 relaxation in our DFT code, with the learned potential PET-MAD choosing the steps, 8 runs (64 to 69 atoms): 81 to 503 s each on 16 vCPUs (AMD EPYC, Intel Xeon).", "r²SCAN+rVV10 single point in our DFT code, with a search for lower electronic states, 11 runs (64 to 69 atoms): 406 to 2,765 s each on 16 vCPUs (AMD EPYC, Intel Xeon).", "r²SCAN+rVV10 relaxation of a molecule in our DFT code, with the learned potential PET-MAD choosing the steps (5 atoms): 16 s on 8 vCPUs (AMD EPYC).", "r²SCAN+rVV10 single point of a molecule in our DFT code, with a search for lower electronic states (5 atoms): 19 s on 8 vCPUs (AMD EPYC).", "r²SCAN+rVV10 search for saddles and their ends in our DFT code, with the learned potential PET-MAD choosing the steps (69 atoms): 2,406 s on 16 vCPUs (AMD EPYC).", "search for the lowest product with the learned potential PET-MAD and D3(BJ) (69 atoms): 313 s on 16 vCPUs (AMD EPYC).", "rev-vdW-DF2 single point in our DFT code, with a search for lower electronic states, 2 runs (64 to 69 atoms): 238 to 422 s each on 16 vCPUs (AMD EPYC, Intel Xeon 6975P-C).", "RPBE single point in our DFT code, with a search for lower electronic states, 2 runs (64 to 69 atoms): 274 to 793 s each on 16 vCPUs (AMD EPYC, Intel Xeon).", "rev-vdW-DF2 single point of a molecule in our DFT code, with a search for lower electronic states (5 atoms): 14 s on 8 vCPUs (AMD EPYC).", "RPBE single point of a molecule in our DFT code, with a search for lower electronic states (5 atoms): 9 s on 8 vCPUs (AMD EPYC).", "rev-vdW-DF2 single points on 3 structures in our DFT code, with a search for lower electronic states (69 atoms): 1,015 s on 16 vCPUs (AMD EPYC).", "RPBE single points on 3 structures in our DFT code, with a search for lower electronic states (69 atoms): 1,380 s on 16 vCPUs (AMD EPYC 9755).", "r²SCAN+rVV10 force constants by finite differences in our DFT code, 4 runs (64 to 69 atoms): 265 to 2,077 s each on 16 vCPUs (AMD EPYC, AMD EPYC 9755, Intel Xeon).", "r²SCAN+rVV10 force constants by finite differences in our DFT code (5 atoms): 112 s on 8 vCPUs (AMD EPYC)."]}